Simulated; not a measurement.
{"film": "amorphous Ga₂O₃", "defect": "one added H", "method": "Plane-wave PAW DFT in VASP 6.6.1, with the potentials In_d, Ga_d_GW, Zn, O and H, at 450 eV, in a periodic amorphous cell of about 72 metal atoms, made self-consistent at the one k-point (¼, ¼, ¼). Each run begins with a rough one in PBEsol, which in a charged cell gives a BRMIX warning, as it starts from neutral atoms. Every run is a single point at a structure that r²SCAN relaxed in our DFT code, in a cell that a learned potential had quenched. A defect's structure is a minimum from a search about one site. It needn't be the lowest there, nor its charge the stable one. The cell has one defect for about 100 O, and a uniform background cancels any charge. Its O are matched to the perfect film's by the least movement, which also names any vacant site, and a distance from the defect is from the nearest of that site and its H. r²SCAN and LAK are meta-GGAs, and HSE06 is a screened hybrid. A quadrupole coupling, as NMR sees it, is C_Q = eQV_zz/h, where V_zz is the largest principal value in size of the electric field gradient at the nucleus, with the atoms at rest and no spin. η is that tensor's asymmetry, from 0 to 1, and near 1 the sign of C_Q means little. Q is 2.85783 for ²H, −25.58 for ¹⁷O, 772 for ¹¹⁵In, 107 for ⁷¹Ga and 122 for ⁶⁷Zn, in mb (Pyykkö, Mol. Phys. 116, 1328, 2018), the last good to 8%. The cores are frozen, so their polarisation is left out. The atoms described are any H, any hydroxyl's O, the nearest metal to any H on metal and, where electrons are trapped, the nearby metal or pair of metals whose spheres gain most s electrons in r²SCAN. Beside an H, those must also match the metals that hold the electrons in our DFT code. If that leaves no O or no metal, the most changed one is added, which is that within 4 Å whose 1s level the defect moves most, up or down. In, Ga and Zn count as bonded to O within 2.65, 2.35 and 2.5 Å, and to H within 2.45, 2.2 and 2.25, and H to O within 1.3.", "film's_making": "The film is modelled by 8 cubic, periodic and stoichiometric cells of 180 atoms, with no surface and no hydrogen of their own. A learned potential cooled each from a melt, at 10 K/ps from 1,900 to 700 K, at no pressure. r²SCAN relaxed the cells to zero pressure, though a cube keeps a shear stress of about 1 GPa, and aged them: it put a vacancy (neutral, and +2) or a proton at each O, or a hydride beside each metal atom, relaxed, undid that and relaxed again, and kept any form that was over 0.04 eV lower with no O–O or metal–metal bond. A wider search can still find lower ones. A sputtered or ALD film isn't made so, and its structure may differ.", "known_errors": "Against PySCF's r²SCAN with all electrons in 11 small molecules, the gradients at In, Ga and Zn were on average 10 to 12% too small with the usual potentials, and 2 to 4% with semicore ones, which free the next s and p shells. With either they were about 4% too small at O, and 3% too large at H. In four cells of amorphous InGaZnO₄, semicore potentials raised In's by 10%, Ga's by 9% and Zn's by 4%. No value here is corrected for that. In five defects' cells with the usual potentials, a cutoff of 600 eV or four k-points moved an element's in r²SCAN by under 1% on average. No larger cell was tried, and no second code has repeated a film.", "lab_check": "Against seven measured couplings of Zn, Ga and O in crystalline oxides and hydroxides, r²SCAN's median miss was 20%, which misses our bar of 15%, LAK's 20% and HSE06's 18%. r²SCAN's were 20 to 26% too small at three Ga, 43% at the one Zn, and up to 17% too large at three O. With semicore potentials, which we tried afterwards, its median miss was 18%. We found none at In or H, or in a film.", "series": "Quadrupole couplings: added H atoms in amorphous Ga₂O₃", "cell": {"name": "cell 3, site 148", "atoms_with_no_defect": "Ga72 O108", "side_Å": 12.74, "film's_density_g/cm³": 5.26}, "charge": "+1", "hydrogen_is": "a hydroxyl", "atoms_within_4_Å_of_the_defect_or_described_below,_by_their_numbers_in_this_cell,_xyz_in_Å": "H 180: 0.00 0.00 0.00; O 139: -0.79 -0.53 -0.27; O 125: 1.26 1.32 0.60; Ga 59: -1.20 -1.77 1.08; Ga 56: -2.25 0.67 -0.87; O 114: -1.70 1.99 0.34; O 118: -0.17 -1.10 2.44; Ga 45: 0.08 2.67 0.30; O 148: 0.01 2.37 -1.72; O 77: 0.86 -0.52 -2.81; Ga 63: 1.52 -0.53 2.64; O 142: -1.78 0.31 -2.68; Ga 4: 1.04 1.28 -2.83; Ga 8: -0.92 -1.38 -2.97; O 111: 2.57 -1.70 1.61; O 135: -0.05 -2.79 -2.15; O 160: 3.54 0.20 -0.38; O 127: -3.47 -0.72 -0.43; Ga 10: 2.90 1.95 1.13; O 137: -1.55 -3.32 0.26; Ga 62: 3.41 -1.55 -0.04; Ga 68: 1.78 -2.16 -2.49; O 134: -1.33 1.24 3.32; O 171: 2.37 -2.83 -0.88; O 163: 1.64 1.27 3.20; O 76: -2.62 -1.69 2.29; Ga 52: -2.45 2.31 2.13", "about_this_form": ["The film doesn't go back once this defect is undone, so its changes include a lasting rearrangement."], "nuclei": [{"nucleus": "²H of atom 180", "is": "a hydroxyl's H", "neighbours_(and_how_many_O_each_metal_has)": "nearest O at 0.983 and 1.92 Å; its O has Ga at 1.88 Å (4 O), Ga at 1.99 Å (5 O)", "C_Q_MHz": {"r²SCAN": 0.237, "LAK": 0.237, "HSE06": 0.238}, "η": {"r²SCAN": 0.1, "LAK": 0.1, "HSE06": 0.1}}, {"nucleus": "¹⁷O of atom 139", "is": "a hydroxyl's O", "neighbours_(and_how_many_O_each_metal_has)": "Ga at 1.88 Å (4 O), Ga at 1.99 Å (5 O); H at 0.983 Å", "from_the_defect_Å": 0.98, "in_the_perfect_film": "Ga at 1.82 Å (4 O), Ga at 1.90 Å (5 O), Ga at 1.97 Å (5 O)", "moved_from_there_Å": 0.83, "in_the_perfect_film_in_r²SCAN": {"C_Q_MHz": 5.23, "η": 0.63}, "C_Q_MHz": {"r²SCAN": 6.24, "LAK": 6.11, "HSE06": 6.34}, "η": {"r²SCAN": 0.85, "LAK": 0.94, "HSE06": 0.83}}, {"nucleus": "⁷¹Ga of atom 45", "is": "the most changed metal within 4 Å", "neighbours": "O at 1.82, 1.89, 1.90, 2.04 and 2.16 Å; nearest metal Ga at 3.03 Å", "from_the_defect_Å": 2.69, "in_the_perfect_film": "O at 1.87, 1.91, 1.91, 1.99 and 2.14 Å; nearest metal Ga at 3.03 Å", "moved_from_there_Å": 0.06, "in_the_perfect_film_in_r²SCAN": {"C_Q_MHz": -17.5, "η": 0.34}, "C_Q_MHz": {"r²SCAN": 21.4, "LAK": 21.7, "HSE06": 22.3}, "η": {"r²SCAN": 0.31, "LAK": 0.31, "HSE06": 0.29}}], "other_atoms_within_4_Å": {"columns": "the atom (and its neighbours), its distance from the defect in Å, C_Q in MHz in the perfect film in r²SCAN, the same here in r²SCAN, LAK and HSE06, and η here in r²SCAN", "rows": ["O 125 (Ga2, was Ga3) 1.92 6.14 5.51 5.26 5.70 0.55", "Ga 59 (4 O) 2.39 23.5 31.8 31.7 32.7 0.62", "Ga 56 (5 O) 2.51 13.2 -13.4 -13.7 -13.9 0.42", "O 114 (Ga3) 2.63 5.69 5.63 5.37 5.79 0.56", "O 118 (Ga3) 2.68 5.57 5.94 5.59 6.09 0.70", "O 148 (Ga3) 2.93 6.64 5.90 5.61 6.04 0.76", "O 77 (Ga3) 2.99 5.82 5.95 5.53 6.16 0.63", "Ga 63 (4 O) 3.09 -18.9 29.0 29.1 29.9 0.39", "O 142 (Ga3) 3.23 4.92 5.82 5.54 6.00 0.20", "Ga 4 (4 O) 3.28 -18.9 -16.1 -16.2 -16.9 0.89", "Ga 8 (5 O) 3.40 18.8 17.7 17.8 18.2 0.65", "O 111 (Ga3) 3.47 6.44 6.96 6.56 7.13 0.25", "O 135 (Ga3) 3.52 5.10 5.25 4.93 5.41 0.71", "O 160 (Ga2) 3.56 -5.66 -5.93 -5.57 -6.16 0.67", "O 127 (Ga3, was Ga4) 3.57 3.40 5.16 4.92 5.28 0.38", "Ga 10 (4 O) 3.67 12.7 22.3 22.7 23.0 0.98", "O 137 (Ga3) 3.67 4.30 -4.43 -4.21 -4.59 0.84", "Ga 62 (4 O) 3.74 23.8 20.4 20.5 21.0 0.92", "Ga 68 (5 O) 3.75 21.5 -17.3 -17.4 -17.8 0.96", "O 134 (Ga3) 3.79 6.10 6.17 5.79 6.37 0.35", "O 171 (Ga3) 3.80 5.98 5.78 5.46 5.90 0.44", "O 163 (Ga3) 3.81 5.88 4.99 4.78 5.11 0.64", "O 76 (Ga3) 3.87 4.44 4.51 4.33 4.65 0.48", "Ga 52 (6 O) 3.98 -16.2 -11.1 -11.1 -11.6 0.65"]}, "run_times": ["r²SCAN ground state, with core levels and field gradients, in VASP, 2 runs (180 to 181 atoms): 475 to 698 s each on 16 vCPUs (AMD EPYC, Intel Xeon).", "LAK ground state, with core levels and field gradients, in VASP (181 atoms): 609 s on 16 vCPUs (Intel Xeon).", "HSE06 ground state, with core levels and field gradients, in VASP (181 atoms): 3,746 s on 16 vCPUs (AMD EPYC)."]}